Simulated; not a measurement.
{"formula": "Cr2Co3Ni3", "space_group": "Pmmm", "property": "Bader charges", "method": {"name": "r²SCAN, with Bader's analysis of the density", "program": "our DFT code", "known_error": "In our tests on over 100 crystals, our DFT code's and VASP's mean charges of an element differed by 0.01 e in the median, and by about 0.3 e at most, in perchlorates, where our DFT code's match a calculation with all the electrons."}, "notes": ["A Bader charge is not an oxidation state: in a salt it's usually smaller, and in an alloy it also counts how the atoms share the space.", "Our own script averages the atoms' charges, and gives any maximum of the density on a bond between two like atoms of a non-metal or metalloid to those atoms.", "Electrons between the atoms, as in an electride, count as an atom's unless the density has a maximum there.", "The remaining notes are on the crystal's structure and ground state.", "r²SCAN puts the magnetic metals Cr, Fe and Co too low in energy beside many of their compounds, so one that has been made can seem unstable, most of all where that element is among its competing phases.", "r²SCAN can give a metal moments that are too large, or that the real one lacks, and can choose the wrong order."], "structure": {"cell": {"a": 3.51, "b": 3.528, "c": 7.146}, "sites": [["Cr", "2q", 0, 0, 0.253], ["Co", "1b", 0.5, 0, 0], ["Co", "1d", 0.5, 0, 0.5], ["Co", "1e", 0, 0.5, 0], ["Ni", "1g", 0, 0.5, 0.5], ["Ni", "2t", 0.5, 0.5, 0.2494]], "relaxed_in": "r²SCAN", "starting_structure": "a calculated one from the Alexandria database"}, "values": {"mean_charges_e": {"Cr": 0.8, "Co": -0.15, "Ni": -0.38}, "mean_basin_volumes_Å3": {"Cr": 9.8, "Co": 11.4, "Ni": 11.6}}, "ground_state": {"method": "r²SCAN", "program": "our DFT code", "energy_above_hull_meV_per_atom": 114, "magnetic_order": "ferrimagnetic"}, "run_times": {"this_property": ["Our DFT code, r²SCAN single point with Bader charges (8 atoms, 968 k-points, spin-polarised): 44 s on 16 vCPUs (AMD EPYC)."]}}